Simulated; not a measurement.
{"material": "amorphous SiO₂/largely crystalline HfO₂ with an oxide layer of 50% Ag and 50% Dy", "family": "dipole layers between amorphous silica and largely crystalline hafnia", "design": {"dopant": "Ag", "codopant": "Dy", "share": 50}, "added_cations_1e14_per_cm2": {"Ag": 3.63, "Dy": 3.63}, "method": "Learned potentials made this structure. NEP89 quenched the two films, and PET-MAD relaxed them, and then, with every mass set to 25 u, melted the middle of the stack at 5000 K, held it at 3200 K for 4.5 ps, cooled it to 1400 K in 9 ps and then to 100 K, and relaxed it. r²SCAN in our DFT code at 500 eV (PAW, Γ point, dipole correction) then relaxed it for up to 12 steps, towards 0.12 eV/Å. Atoms tagged 0 stayed where the potentials put them, and those tagged 2 moved as one body. The undoped stacks' and crystalline oxides' values were calculated beforehand in our DFT code, with the same PAW files. A threshold shift is the vacuum step of a blank, which is the same stack with a layer of HfO₂, less this stack's. The learned potential is poor for open 4f shells, so it melted Y in place of Dy, and only the DFT relaxation tells the two apart. There Dy is trivalent, with its 4f electrons held in the core, so their levels are left out of the gap.", "check_against_measurements": "This method missed its check: for six elements, differences between mean shifts were 0.32 V off, where 0.25 was allowed and predicting no change gives 0.44. That supports a large change's direction, and not its size. The other quantities are unchecked. No measured shift was compared for Ag. Measured with Dy alone, in other stacks: about −0.25 V from a 1 nm cap, of which an unknown share reached the interface (Van Elshocht et al., Journal of Vacuum Science and Technology B 27, 209, 2009).", "limits": "There is no silicon channel, gate metal or fixed charge, and the layer was put at the interface by hand. The potentials have no explicit long-range electrostatics. PET-MAD's energies favour large dipoles more than r²SCAN's do, so it probably exaggerates differences between layers. The slab's free faces can set its gap. The melt's height is fixed by an assumed volume for each oxide, which the added thickness mostly repeats.", "note": "This is one small glass. Its step scatters from glass to glass by 0.6 to 1.2 V, depending on the layer, so only the mean of many is a prediction. A state's shares are as our DFT code divides it among the atoms, and another division would give other shares.", "caution": "Some of these results are doubtful; see the notes after them.", "zero_of_the_shifts": "The blank only adds HfO₂ to HfO₂, which should shift nothing, yet its vacuum step lies 0.26 ± 0.05 V from that of the stack with no layer, for an unknown cause. So the zero of these shifts is unsure by about that much, and those from the blank were mostly more negative than the measured ones.", "threshold_shift_of_all_cells_V": {"mean": -0.834, "standard_error": 0.084, "cells": 120, "mean_from_the_stack_with_no_layer": -0.566}, "r2SCAN": {"vacuum_step_hafnia_less_silica_eV": -0.026, "slab_gap_eV": 2.364, "highest_filled_state_shares": {"Si": 0.02, "O": 0.45, "Hf": 0.02, "Dy": 0.01, "Ag": 0.5}, "lowest_empty_state_shares": {"Si": 0.05, "O": 0.41, "Hf": 0.02, "Dy": 0.02, "Ag": 0.5}, "threshold_shift_V": -2.056, "largest_force_left_eV_per_angstrom": 0.112, "dopants": {"Ag": {"effective_coordination_number": 2.71, "oxygen_bond_angstrom": 2.215, "share_of_its_oxygens_on_Si": 0.7, "share_of_its_oxygens_on_Hf": 0.5}, "Dy": {"effective_coordination_number": 5.42, "oxygen_bond_angstrom": 2.234, "share_of_its_oxygens_on_Si": 0.21, "share_of_its_oxygens_on_Hf": 0.79}}, "Si_O_Si_bridges": 42, "oxygens_on_one_Si": 12, "O_O_bonds": 0}, "structure_from_the_learned_potentials": {"cell_angstrom": [10.5, 10.5, 29.0], "elements": "Si Si Si O O Si O Si O O O O O Si O Si O Si O O O Si O O Si O O O O O Si Si Si O Si Si O Si O O O O Si O Si O O O O O Si Si O O O Si Si O O O Si O O Si O O O O O O O O Hf O O O Hf O O O O O O O O O O O Hf Hf O O O O Hf O Hf Hf Hf Hf Hf O O O O Hf O Hf O Hf Hf O O O O Hf O O Hf O Hf Hf Hf O O Hf Hf O Hf Hf O O O O Hf O O O O O O O O O O O O Dy O Dy Ag Ag O Ag Dy O Dy Ag O O", "tags": "1000001001111010101000100000111111001100000110100011111111101111011010001222122122122221111112211121212112121222112111222112211122122121112212211111111111111111", "positions_angstrom": [[3.401, 4.808, 11.364], [4.351, 6.326, 8.985], [2.448, 8.462, 8.136], [2.838, 4.144, 6.296], [7.627, 9.33, 5.438], [5.653, 1.527, 7.886], [4.905, 0.934, 9.164], [7.677, 0.293, 6.133], [6.146, 0.677, 6.566], [9.64, 2.664, 12.789], [8.519, 7.426, 12.814], [4.183, 6.015, 10.58], [7.508, 9.67, 14.172], [7.079, 5.138, 6.238], [8.452, 9.774, 11.803], [1.261, 4.443, 6.546], [2.311, 1.998, 8.868], [0.442, 7.311, 6.487], [5.028, 10.425, 15.375], [1.574, 8.473, 6.753], [0.241, 3.421, 5.745], [9.214, 2.897, 6.061], [8.76, 4.986, 12.061], [8.537, 1.519, 5.402], [8.112, 7.9, 6.068], [5.745, 7.101, 8.827], [7.882, 7.853, 7.689], [10.353, 6.924, 7.938], [2.24, 4.377, 10.343], [0.193, 0.509, 11.448], [0.028, 7.709, 9.41], [9.439, 10.308, 10.67], [8.832, 6.491, 11.479], [10.267, 6.788, 10.74], [7.291, 6.694, 8.678], [4.309, 4.074, 6.975], [4.006, 1.201, 13.31], [8.67, 9.078, 13.252], [3.362, 9.729, 8.484], [4.557, 2.524, 7.287], [8.149, 4.062, 5.677], [8.451, 0.153, 7.55], [8.473, 1.536, 8.419], [9.7, 9.096, 9.629], [3.313, 0.713, 9.304], [7.405, 5.312, 7.83], [1.544, 8.241, 9.46], [3.285, 7.091, 8.05], [7.002, 2.208, 8.489], [9.685, 7.836, 5.634], [3.645, 0.484, 14.758], [8.912, 4.013, 13.38], [7.836, 6.628, 10.198], [3.514, 7.377, 16.119], [7.437, 3.918, 14.106], [0.276, 2.101, 11.755], [3.228, 1.838, 12.07], [8.812, 1.079, 9.908], [1.725, 2.334, 12.499], [4.376, 4.826, 8.409], [2.154, 6.499, 16.274], [3.133, 5.371, 12.824], [4.074, 3.23, 11.62], [1.458, 3.372, 9.35], [0.984, 4.418, 8.166], [0.25, 2.879, 10.322], [2.367, 9.992, 14.664], [9.368, 2.627, 7.659], [0.08, 2.786, 17.885], [7.318, 6.586, 5.504], [1.026, 5.926, 5.908], [5.529, 4.662, 6.049], [9.269, 0.972, 18.002], [3.776, 6.225, 21.776], [6.263, 0.978, 23.535], [3.776, 9.724, 21.777], [6.598, 2.626, 19.422], [6.305, 6.225, 21.578], [1.058, 6.221, 21.599], [7.96, 2.558, 17.72], [6.262, 4.476, 23.532], [3.463, 0.971, 23.595], [2.617, 2.942, 17.856], [8.702, 7.972, 23.598], [1.017, 4.471, 23.555], [6.263, 7.981, 23.528], [9.032, 2.718, 21.783], [9.735, 4.732, 14.58], [6.562, 9.762, 19.403], [6.631, 9.227, 15.885], [5.175, 7.978, 19.908], [2.45, 4.508, 19.83], [2.028, 4.972, 15.736], [6.304, 9.732, 21.574], [2.314, 6.222, 23.178], [5.258, 2.93, 17.832], [9.168, 7.874, 18.036], [1.191, 6.246, 19.557], [10.15, 0.97, 22.078], [3.866, 7.963, 18.142], [7.555, 9.723, 23.163], [7.564, 4.441, 19.701], [1.059, 9.723, 21.597], [2.4, 0.968, 19.565], [5.119, 4.423, 19.969], [2.314, 2.72, 23.178], [5.326, 9.405, 17.77], [10.147, 4.469, 22.081], [7.773, 6.073, 17.58], [7.555, 6.222, 23.165], [2.314, 9.722, 23.179], [9.032, 9.72, 21.781], [10.428, 9.522, 17.834], [6.166, 7.405, 15.248], [6.307, 2.721, 21.575], [1.339, 2.725, 19.516], [10.395, 0.947, 19.772], [5.219, 0.941, 19.781], [7.555, 2.719, 23.164], [3.462, 7.972, 23.594], [4.894, 4.474, 22.059], [3.883, 4.484, 18.41], [6.508, 6.211, 19.417], [1.06, 2.716, 21.596], [3.778, 2.723, 21.779], [0.664, 9.53, 15.579], [1.324, 9.693, 19.41], [2.611, 9.609, 17.739], [4.893, 7.976, 22.057], [4.895, 0.974, 22.058], [2.467, 6.143, 17.904], [1.018, 7.973, 23.555], [8.701, 4.469, 23.596], [7.765, 0.924, 19.633], [10.148, 7.972, 22.08], [5.046, 6.153, 18.04], [7.68, 7.973, 19.404], [10.447, 4.455, 19.997], [1.019, 0.974, 23.555], [8.705, 0.968, 23.597], [3.097, 0.707, 10.914], [9.032, 6.222, 21.786], [3.461, 4.474, 23.593], [10.406, 7.986, 19.938], [10.484, 0.908, 16.122], [2.45, 7.954, 19.663], [10.118, 9.283, 13.915], [1.331, 2.837, 16.031], [7.773, 10.02, 17.537], [7.926, 6.244, 15.375], [5.649, 3.593, 13.077], [4.518, 6.429, 14.17], [8.644, 8.102, 16.083], [6.449, 3.047, 15.944], [3.878, 0.97, 17.893], [10.346, 6.248, 18.032], [9.124, 4.418, 18.262], [1.11, 5.405, 13.584], [0.943, 7.51, 15.917], [3.162, 1.68, 15.748]]}, "structure_after_r2SCAN": {"cell_angstrom": [10.5, 10.5, 29.0], "elements": "Si Si Si O O Si O Si O O O O O Si O Si O Si O O O Si O O Si O O O O O Si Si Si O Si Si O Si O O O O Si O Si O O O O O Si Si O O O Si Si O O O Si O O Si O O O O O O O O Hf O O O Hf O O O O O O O O O O O Hf Hf O O O O Hf O Hf Hf Hf Hf Hf O O O O Hf O Hf O Hf Hf O O O O Hf O O Hf O Hf Hf Hf O O Hf Hf O Hf Hf O O O O Hf O O O O O O O O O O O O Dy O Dy Ag Ag O Ag Dy O Dy Ag O O", "tags": "1000001001111010101000100000111111001100000110100011111111101111011010001222122122122221111112211121212112121222112111222112211122122121112212211111111111111111", "positions_angstrom": [[3.417, 4.737, 11.325], [4.351, 6.326, 8.985], [2.448, 8.462, 8.136], [2.838, 4.144, 6.296], [7.627, 9.33, 5.438], [5.653, 1.527, 7.886], [4.907, 0.933, 9.158], [7.677, 0.293, 6.133], [6.146, 0.677, 6.566], [9.66, 2.453, 12.676], [8.53, 7.22, 12.762], [4.2, 5.965, 10.568], [7.709, 9.548, 14.094], [7.079, 5.138, 6.238], [8.541, 9.563, 11.708], [1.261, 4.443, 6.546], [2.331, 1.989, 8.777], [0.442, 7.311, 6.487], [5.154, 10.077, 15.138], [1.574, 8.473, 6.753], [0.241, 3.421, 5.745], [9.214, 2.897, 6.061], [8.831, 4.804, 11.89], [8.537, 1.519, 5.402], [8.112, 7.9, 6.068], [5.745, 7.101, 8.827], [7.882, 7.853, 7.689], [10.353, 6.924, 7.938], [2.257, 4.334, 10.299], [0.252, 0.381, 11.34], [0.054, 7.687, 9.398], [9.461, 10.226, 10.598], [8.868, 6.347, 11.415], [10.285, 6.75, 10.702], [7.291, 6.694, 8.678], [4.309, 4.074, 6.975], [4.111, 0.99, 13.148], [8.797, 8.86, 13.159], [3.362, 9.729, 8.484], [4.557, 2.524, 7.287], [8.149, 4.062, 5.677], [8.451, 0.153, 7.55], [8.473, 1.536, 8.419], [9.729, 9.078, 9.493], [3.31, 0.709, 9.255], [7.405, 5.312, 7.83], [1.57, 8.214, 9.467], [3.285, 7.091, 8.05], [7.002, 2.208, 8.489], [9.685, 7.836, 5.634], [3.769, 0.114, 14.524], [8.967, 3.827, 13.211], [7.848, 6.568, 10.173], [3.667, 6.915, 15.876], [7.504, 3.682, 13.918], [0.347, 1.954, 11.695], [3.26, 1.732, 12.026], [8.801, 1.028, 9.899], [1.759, 2.186, 12.515], [4.376, 4.826, 8.409], [2.311, 6.029, 16.012], [3.125, 5.279, 12.775], [4.058, 3.139, 11.559], [1.476, 3.337, 9.314], [0.984, 4.418, 8.166], [0.312, 2.779, 10.289], [2.538, 9.58, 14.363], [9.368, 2.627, 7.659], [0.21, 2.33, 17.625], [7.318, 6.586, 5.504], [1.026, 5.926, 5.908], [5.529, 4.662, 6.049], [9.425, 0.531, 17.762], [3.919, 5.75, 21.502], [6.406, 0.504, 23.261], [3.919, 9.25, 21.503], [6.745, 2.173, 19.167], [6.449, 5.751, 21.304], [1.202, 5.746, 21.325], [8.094, 2.093, 17.469], [6.405, 4.002, 23.258], [3.607, 0.497, 23.322], [2.744, 2.501, 17.608], [8.846, 7.498, 23.324], [1.161, 3.997, 23.281], [6.406, 7.507, 23.254], [9.176, 2.244, 21.509], [9.776, 4.553, 14.4], [6.714, 9.33, 19.168], [6.762, 8.923, 15.705], [5.308, 7.509, 19.627], [2.6, 4.056, 19.58], [2.159, 4.519, 15.445], [6.448, 9.258, 21.3], [2.458, 5.748, 22.904], [5.389, 2.475, 17.572], [9.311, 7.438, 17.815], [1.33, 5.776, 19.284], [10.293, 0.495, 21.804], [4.011, 7.513, 17.882], [7.699, 9.249, 22.889], [7.714, 3.99, 19.42], [1.203, 9.249, 21.323], [2.546, 0.507, 19.292], [5.267, 3.958, 19.694], [2.458, 2.246, 22.904], [5.461, 8.978, 17.519], [10.29, 3.995, 21.807], [7.899, 5.668, 17.349], [7.699, 5.748, 22.891], [2.458, 9.248, 22.905], [9.175, 9.246, 21.507], [10.588, 9.076, 17.565], [6.287, 7.159, 14.985], [6.45, 2.247, 21.301], [1.478, 2.275, 19.254], [10.546, 0.482, 19.51], [5.366, 0.486, 19.508], [7.698, 2.245, 22.89], [3.606, 7.498, 23.32], [5.037, 4.0, 21.785], [4.024, 4.025, 18.149], [6.644, 5.761, 19.156], [1.203, 2.242, 21.322], [3.921, 2.249, 21.505], [0.864, 9.114, 15.375], [1.476, 9.234, 19.148], [2.74, 9.148, 17.45], [5.036, 7.502, 21.783], [5.038, 0.5, 21.784], [2.604, 5.671, 17.635], [1.162, 7.499, 23.281], [8.845, 3.995, 23.322], [7.922, 0.492, 19.417], [10.292, 7.498, 21.806], [5.188, 5.69, 17.766], [7.814, 7.53, 19.17], [10.584, 3.99, 19.705], [1.162, 0.499, 23.281], [8.848, 0.494, 23.323], [3.038, 0.659, 10.836], [9.176, 5.747, 21.512], [3.605, 3.999, 23.319], [10.546, 7.532, 19.66], [10.653, 0.469, 15.873], [2.591, 7.486, 19.384], [10.295, 8.949, 13.708], [1.464, 2.413, 15.795], [7.922, 9.596, 17.35], [7.986, 5.915, 15.184], [5.656, 3.526, 12.983], [4.706, 6.216, 13.904], [8.797, 7.726, 15.862], [6.577, 2.719, 15.725], [4.012, 0.518, 17.641], [10.489, 5.808, 17.756], [9.255, 3.975, 17.972], [1.057, 5.508, 13.452], [1.118, 7.062, 15.623], [3.247, 1.24, 15.554]]}, "notes_on_the_results": {"known_limit": "Where our DFT code holds a lanthanide's 4f shell in the core, it uses pslibrary's PAW files with an added f projector. That projector was set by agreement with VASP, so a repeat in VASP isn't wholly independent. "}, "run_times": ["melt and quench of 2 cells with the learned potential PET-MAD, 64 runs (160 atoms): 2,062 to 4,887 s each on 4 vCPUs (AMD EPYC, Intel Xeon).", "r²SCAN relaxation in our DFT code, 120 runs (160 atoms): 135 to 909 s each on 16 vCPUs (AMD EPYC, Intel Xeon).", "HSE06 single point in our DFT code, 3 runs (160 atoms): 547 to 818 s each on 16 vCPUs (AMD EPYC)."]}